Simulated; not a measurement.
{"formula": "Ba3LaZnWReO12", "space_group": "R3m", "property": "refractive index and optical absorption", "method": {"name": "r²SCAN by independent particles, moved to HSE06's gap, without excitons, local fields, phonons or spin–orbit coupling", "program": "dft", "known_error": "In our tests on 54 crystals with direct gaps over 1.2 eV, it missed the refractive index measured below the gap by 3% on average, while Abbe numbers were about a quarter too high, and absorption near the edge was often only half the measured."}, "notes": ["If p, d or f levels of W and Re form a band edge, spin–orbit coupling mixes them, which can brighten a weak or forbidden transition, though not one that parity forbids, and can shrink the spread between polarisations. r²SCAN misplaces the f levels of La, so the transitions from or to them are unreliable.", "The onsets share the error of HSE06's gap. In our tests on 25 oxides of early transition metals to which it gave 2 to 4 eV, HSE06 missed the measured gap, mostly an edge of absorption, by 0.4 eV on average, and was usually too wide.", "Coordinates of k are in the reciprocal axes of the conventional cell.", "The remaining notes are on the crystal's structure and ground state.", "The gap in r²SCAN is typically 20 to 30% too narrow, by our tests."], "caution": "Some of these results are doubtful; see the notes after them.", "structure": {"cell": {"a": 5.68, "c": 27.595}, "sites": [["Ba", "3a", 0, 0, 0], ["Ba", "3a", 0, 0, 0.1618], ["Ba", "3a", 0, 0, 0.577], ["La", "3a", 0, 0, 0.7503], ["Zn", "3a", 0, 0, 0.8709], ["W", "3a", 0, 0, 0.4453], ["Re", "3a", 0, 0, 0.29], ["O", "9b", 0.1577, 0.8423, 0.3243], ["O", "9b", 0.1659, 0.8341, 0.4877], ["O", "9b", 0.1713, 0.8287, 0.078], ["O", "9b", 0.1766, 0.8234, 0.9131]], "relaxed_in": "r²SCAN", "starting_structure": "a calculated one from the Materials Project"}, "values": {"refractive_index_at_long_wavelengths": 2.22, "electronic_permittivity": 4.95, "refractive_index_at_589_nm": 2.31, "refractive_index_at_589_nm_by_polarisation": {"across c": 2.33, "along c": 2.27}, "birefringence_at_long_wavelengths": 0.057, "birefringence_at_589_nm": 0.061, "abbe_number": 19, "onset_of_direct_absorption_at_1_per_μm_eV": 3.65, "onset_above_band_gap_eV": 0.06, "onset_of_direct_absorption_at_10_per_μm_eV": 3.78, "direct_absorption_at_589_nm_per_μm": 0, "efficiency_of_an_ideal_solar_cell_0.5_μm_thick_by_direct_absorption_percent": 0.7}, "ground_state": {"method": "r²SCAN", "program": "dft", "energy_above_hull_meV_per_atom": 61, "magnetic_order": "none"}, "notes_on_the_results": {"notes": ["Every transition is moved up by 0.98 eV, which makes the least direct gap 3.65 eV, as in HSE06. The band gap in HSE06 is 3.59 eV, and without phonons nothing is absorbed between the two.", "The transition across r²SCAN's least direct gap, at the zone-boundary point k = (0.5, 0, 0.5), is weak: its Kane energy 2|p|²/m is 0.13 eV, as a mean over polarisations (0.20 across c and 0.00 along c). The first transition at that point whose mean Kane energy is 1 eV or more lies 0.90 eV higher.", "Some polarisation reaches 1 per μm at 3.65 eV, and at 3.82 eV all of them do, a spread of 0.17 eV. By axis, it is first reached at 3.65 eV across c and 3.82 eV along c.", "Up to 11 eV, the mean ε₂, smoothed by 0.1 eV, has peaks of 5.9 at 5.2 eV, 4.2 at 8.3 eV and 5.2 at 9.6 eV.", "Spin–orbit coupling, which is left out, narrows the least direct gap by 0.06 eV, and may move the onsets by as much."]}, "run_times": {"this_property": ["HSE06 single point with band energies (19 atoms, 32 k-points, bands at 1 k-point): 33 s on 16 vCPUs (Intel Xeon).", "r²SCAN single point with independent-particle optics (19 atoms, 64 k-points, 170 bands, k·p interpolation between the k-points): 52 s on 4 vCPUs (Intel Xeon).", "r²SCAN single point with independent-particle optics (19 atoms, 64 k-points, 1 k-point for the optics, 67 empty bands): 25 s on 4 vCPUs (Intel Xeon).", "Together these used 14 vCPU-minutes."]}}